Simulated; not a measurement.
{"formula": "CsGaGeSe3", "space_group": "Cmcm", "property": "relaxed structure and formation energy", "method": {"name": "r²SCAN+rVV10", "program": "dft"}, "notes": ["A learned potential took the relaxation's first steps, and DFT finished it. No distortion of lower symmetry was looked for, except any that an order of spins or orbitals brings, so the crystal may be unstable against one.", "The hull is built from a list of measured and predicted phases of these elements, in the same method. Most of those were relaxed by a learned potential and then loosely by DFT, which in a few left the potential's cell as it was.", "A label such as Se1 counts that element's sites, in the structure's order.", "The formation energy is relative to bcc Cs, α-Ga, diamond Ge and trigonal Se.", "Our list of phases has no other structure of this formula, so none was compared."], "caution": "Some of these results are doubtful; see the notes after them.", "structure": {"cell": {"a": 4.052, "b": 15.94, "c": 10.717}, "sites": [["Cs", "4c", 0, 0.2629, 0.25], ["Ga", "4c", 0, 0.5456, 0.25], ["Ge", "4a", 0, 0, 0], ["Se", "4c", 0, 0.9517, 0.25], ["Se", "8f", 0, 0.3814, 0.5579]], "relaxed_in": "r²SCAN+rVV10", "before_relaxation": {"source": "a calculated one from the Open Quantum Materials Database", "space_group": "Cmcm", "cell": {"a": 4.135, "b": 16.372, "c": 10.906}, "sites": [["Cs", "4c", 0, 0.2571, 0.25], ["Ga", "4c", 0, 0.5416, 0.25], ["Ge", "4a", 0, 0, 0], ["Se", "4c", 0, 0.9494, 0.25], ["Se", "8f", 0, 0.385, 0.5599]]}}, "values": {"formation_energy_eV_per_atom": -0.792, "energy_above_hull_meV_per_atom": 83, "cohesive_energy_eV_per_atom": 3.46, "band_gap_eV": 0.6, "gap_is_direct": false, "least_direct_gap_eV": 0.99, "density_g_per_cm3": 4.91, "volume_Å3_per_atom": 28.84, "magnetic_order": "none", "dimensions_of_bonding": 3, "is_polar": false, "nearest_neighbours_Å": {"Ga–Se": 2.37, "Ge–Se": 2.79, "Cs–Se": 3.63}, "neighbours": {"Cs": "8 Se (2 at 3.63, 4 at 3.69 and 2 at 3.80 Å)", "Ga": "4 Se (2 at 2.37 and 2 at 2.52 Å) [GaSe₄ tetrahedron, angles 107 to 121°]", "Ge": "6 Se (2 at 2.79 and 4 at 2.84 Å) [GeSe₆ octahedron]", "Se1": "2 Ga at 2.52 Å (107° apart), 2 Ge at 2.79 Å and 2 Cs at 3.63 Å", "Se2": "1 Ga at 2.37 Å, 2 Ge at 2.84 Å and 3 Cs (2 at 3.69 and 1 at 3.80 Å)"}, "shortest_distances_of_other_pairs_Å": {"Ga–Ge": 3.44}, "lowest_mixture_of_other_formulas": [{"formula": "Cs2Ga6Ge3Se14", "space_group": "P-3m1", "share_of_atoms": 0.347, "formation_energy_eV_per_atom": -0.777, "structure_is_by_analogy": true}, {"formula": "CsGaSe2", "space_group": "C2/c", "share_of_atoms": 0.333, "formation_energy_eV_per_atom": -1.182, "structure_is_from": "Alexandria"}, {"formula": "Cs2Ge2Se5", "space_group": "C2/c", "share_of_atoms": 0.25, "formation_energy_eV_per_atom": -0.845, "structure_is_from": "OQMD"}, {"formula": "Ge", "share_of_atoms": 0.069}], "energy_above_that_mixture_meV_per_atom": 83}, "notes_on_the_results": {"notes": ["With a gap as narrow as this crystal's, r²SCAN+rVV10 can put the wrong valley lowest, as it does in Ge.", "Through its 4 Se, Ga shares edges with 4 Ge, and corners with 2 Ga (Ga–Se–Ga 107°). Through its 6 Se, Ge shares edges with 4 Ga and 2 Ge, and corners with 2 Ge (Ge–Se–Ge 148°). That count leaves out Cs.", "No moments survive from a start with parallel spins.", "The band gap is indirect, from a point near k = (0.24, 0, 0) to the zone-boundary point k = (0, 1, 0). The least direct gap lies at the zone-boundary point k = (0, 1, 0). Here k is in the reciprocal axes of the conventional cell.", "At its size, the gap in r²SCAN+rVV10 is typically 20 to 40% too narrow, by our tests, and can be under half the real one."], "on_the_method": {"known_error": "On compounds with a large volume per atom in our tests, it missed measured formation enthalpies by 0.06 eV per atom and volumes by 1.7% on average. Its competing phases and elements may have used any of our builds. Put on one zero, their energies agreed within 0.13 meV per atom in nine of ten, but about one magnetic run in fifty ended in another state."}}, "run_times": {"relaxation_and_ground_state": ["The learned potential PET-MAD, first guess at the structure, which DFT may not use (12 atoms): 12 s on 4 vCPUs (AMD EPYC).", "r²SCAN+rVV10 single point, 2 runs (12 atoms): 29 s (120 k-points) and 35 s (48 k-points, spin-polarised) on 4 vCPUs (Intel Xeon).", "r²SCAN+rVV10 relaxation (12 atoms, 81 k-points, 6 steps): 20 s on 16 vCPUs (Intel Xeon).", "r²SCAN+rVV10 single point with band energies (12 atoms, 81 k-points, bands at 100 k-points): 10 s on 16 vCPUs (AMD EPYC).", "r²SCAN+rVV10 single point with band energies (12 atoms, 81 k-points, bands at 12 k-points): 25 s on 4 vCPUs (Intel Xeon).", "Together these used 15 vCPU-minutes."]}}